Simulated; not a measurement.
{"formula": "ScRuSn", "space_group": "I4/mmm", "property": "surface energy and work function", "of": {"face": "(0 0 1)", "termination": "ScSn, with 2 Ru at 1.69 Å beneath it as cut"}, "method": {"name": "r²SCAN on a slab", "program": "dft", "known_error": "In our r²SCAN tests, work functions were 0.2 eV too low on average and up to 0.7 (37 faces of 16 crystals), and five elements' mean surface energies within 21% of measurement; compounds' are untested."}, "notes": ["The surface stress is rough: in our test on one face of a metal, it went from 0.8 to 1.9 N/m with the mesh and the thickness.", "The cut breaks 10.7 Sc–Sn (3.16 Å) bonds per nm², for the two new faces together.", "The slab is bare and stoichiometric. A learned potential (PET-OMat) chose its cut and starting positions, from which r²SCAN relaxed it. A reconstruction may have been missed, and no other thickness was tried.", "The values leave out spin–orbit coupling."], "structure": {"cell": {"a": 4.322, "c": 13.078}, "sites": [["Sc", "4e", 0, 0, 0.1294], ["Ru", "4c", 0, 0.5, 0], ["Sn", "4e", 0, 0, 0.371]], "relaxed_in": "r²SCAN", "starting_structure": "a calculated one from the Open Quantum Materials Database", "slab": {"atoms": 12, "thickness_A": 13.1, "surface_cell": {"a": 4.32, "b": 4.32, "gamma": 90.0}}}, "values": {"surface_energy_J_per_m2": 0.56, "work_function_eV": 4.02, "tensile_surface_stress_averaged_over_directions_N_per_m": 0.5, "outer_atoms_move_out_from_slab_middle_A": {"Sc": -0.07, "Sn": 0.05}}, "ground_state": {"method": "r²SCAN", "program": "dft", "energy_above_hull_meV_per_atom": 0, "magnetic_order": "none"}, "run_times": {"this_property": ["The learned potential PET-OMat, first guess at the structure, which DFT may not use (6 atoms): 9 s on 4 vCPUs (AMD EPYC).", "The learned potential PET-OMat, screening and relaxations of candidate slabs, 3 runs (at most 112 atoms): from 51 s to 1.8 min (both of those: 1 face) on 16 vCPUs, summing to 4.1 min.", "r²SCAN relaxation in a fixed cell, 4 runs (cell with vacuum): from 9 s (12 atoms, 81 k-points, 5 steps) to 2.0 min (60 atoms, 20 k-points, 7 steps) on 16 vCPUs (AMD EPYC), summing to 5.0 min.", "r²SCAN single point, 3 runs: from 23 s (12 atoms, 169 k-points, cell with vacuum) to 75 s (6 atoms, 1,716 k-points) on 4 vCPUs (AMD EPYC), summing to 2.4 min.", "r²SCAN single point, 5 runs: from 41 s (6 atoms, 1,885 k-points) to 1.9 min (60 atoms, 42 k-points, cell with vacuum) on 16 vCPUs (AMD EPYC), summing to 6.7 min.", "Together these used 4.4 vCPU-hours.", "These runs were for 4 cuts of its faces together."]}}